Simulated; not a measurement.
{"formula": "NaSbS2", "space_group": "C2/c", "property": "relaxed structure and ground state", "method": {"name": "r²SCAN", "program": "ABINIT 10.8.3", "in_general": "The crystal is relaxed with density functional theory in ABINIT, a plane-wave PAW code, using r²SCAN, a meta-GGA functional, with spin. DFT starts from a learned potential's guess (PET-MAD or PET-OMat) where that lies near the starting structure, and from the starting structure too where the guess goes far. A few collinear magnetic orders are tried wherever a moment survives, and the relaxation keeps the starting symmetry unless such an order lowers it. All this is at 0 K, for perfectly ordered crystals, without zero-point energy, spin–orbit coupling, a Hubbard U or long-range dispersion forces. ABINIT's PAW files are the JTH set, which was made with PBE.", "caveats": ["It was published in P-1, but has C2/c within 0.1 Å."]}, "structure": {"cell": {"a": 8.284, "b": 8.339, "c": 6.867, "beta": 124.51}, "sites": [["Na", "4e", 0, 0.1343, 0.25], ["Sb", "4e", 0, 0.6016, 0.25], ["S", "8f", 0.2211, 0.4115, 0.2406]], "relaxed_in": "r²SCAN", "starting_structure": "a measured one from the Crystallography Open Database", "before_relaxation": {"space_group": "P-1", "cell": {"a": 5.825, "b": 5.828, "c": 6.833, "alpha": 113.46, "beta": 113.48, "gamma": 90.07}, "sites": [["Na", "2i", 0.1338, 0.3684, 0.2495], ["Sb", "2i", 0.3972, 0.1027, 0.75], ["S", "2i", 0.1907, 0.8681, 0.2594], ["S", "2i", 0.3681, 0.6909, 0.7601]]}}, "values": {"volume_Å3_per_atom": 24.43, "density_g_per_cm3": 3.55, "formation_energy_eV_per_atom": -0.81, "band_gap_eV": 1.2, "least_direct_gap_eV": 1.24, "magnetic_order": "none"}, "measured": ["Measured at an unlisted temperature, in space group P-1: a = 5.825 Å, b = 5.828 Å, c = 6.833 Å, α = 113.46°, β = 113.48° and γ = 90.07° (Zhurnal Strukturnoi Khimii 20, 148, 1979; COD 1530128). The relaxed volume is 2.0% larger. The relaxed crystal is more symmetric than the measured one: its cell's shape differs by strains of up to 0.5%, and its atoms are displaced by up to 0.02 Å."], "notes_on_the_results": {"notes": ["Relaxed NaSbS₂: space group C2/c, 8 atoms in the primitive cell, 24.43 Å³ per atom, 3.55 g/cm³", "The crystal began in space group P-1 with 8 atoms in the primitive cell, and ended within 0.03 Å of this higher symmetry.", "Neighbours: Na has 6 S (2 at 2.93, 2 at 2.94 and 2 at 2.97 Å) [NaS₆ octahedron, angles 78 to 102°]. Sb has 4 S (2 at 2.45 and 2 at 2.78 Å, the nearest two 99° apart) [SbS₄, with angles of 86, 91, 99 and 175°]. S has 2 Sb at 2.45 and 2.78 Å and 3 Na (1 at 2.93, 1 at 2.94 and 1 at 2.97 Å). The shortest Sb–Sb distance is 3.83 Å and Na–Sb 3.90 Å.", "Formation energy: −0.810 eV per atom, from bcc Na (space group Im-3m), rhombohedral Sb (space group R-3m) and orthorhombic S₈ (space group Fddd).", "Magnetism: no moments survive from a start with parallel spins.", "Band gap (r²SCAN): 1.20 eV, indirect, from the zone-boundary point k = (0, 1, 0) to a point near k = (0.95, 0, −0.56). The least direct gap is 1.24 eV, at the zone-boundary point k = (0, 1, 0). Here k is in the reciprocal axes of the conventional cell."]}, "run_times": {"this_calculation": ["ABINIT, r²SCAN single point (8 atoms, 36 k-points, spin-polarised, light settings): 3.0 min on 16 vCPUs (AMD EPYC).", "The learned potential PET-OMat, finite-difference Hessian to precondition DFT's relaxation, 2 runs (8 atoms): 9 to 13 s each on 4 vCPUs (AMD EPYC).", "ABINIT, r²SCAN relaxation, 2 runs (8 atoms): 7.5 min (36 k-points, 4 steps) and 13 min (120 k-points, 3 steps) on 16 vCPUs.", "ABINIT, r²SCAN single point with band energies (8 atoms, 4×4×4 k-mesh, bands at 319 k-points): 11 min on 16 vCPUs (Intel Xeon).", "Together these used 9.2 vCPU-hours."]}}